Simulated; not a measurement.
{"title": "H₂O forming from OH and a neighbouring OH, on bare α-Al₂O₃(0001) (after 2 HBr)", "sort": "an anion's removal by a neighbour's proton", "process": "chemical etching, by neutral molecules or atoms in a vacuum, with no ions, light or solvent", "equation": "*OH + *OH → *O + H₂O(g)", "notation": "A star marks an atom that is bound to the rest of the solid, a dot a dangling bond, and (g) one molecule or atom in the gas.", "surface": "bare α-Al₂O₃(0001). The surface had already been through *Al + *O + HBr(g) → *Al–Br + *O–H. Then came *Al + *O + HBr(g) → *Al–Br + *O–H. Each earlier step gave the lowest such product that a search found, whatever its barrier. Their halogens were then tried in other places nearby, which gave no form over 0.1 eV lower.", "series": [{"series": "An anion takes a neighbour's proton and leaves (the earlier steps: 2 × HBr)", "what_changes": "the surface and its site", "here": "bare α-Al₂O₃(0001); OH"}], "method": {"slab": "The slab was cut from the bulk crystal, with 4 Al–O₃–Al layers, of which the lowest is held. Its back is bare and relaxed. For this record DFT relaxed all but the 35 held atoms of the slab's 144 (Al₅₆H₂O₈₄Br₂), in a periodic cell of 12.58 by 12.58 Å at 120° (1.37 nm²) that is 22.5 Å high. The cell's sides and the held atoms' places were set beforehand, with our DFT code, another plane-wave PAW code.", "dft": "Plane-wave PAW DFT in VASP 6.6.1, with a cutoff of 500 eV, the Γ point alone, Gaussian smearing of 0.01 eV and a dipole correction. Each gas is one molecule in a box, at the same cutoff. The PAW datasets are VASP's Al, Br_GW, H_GW and O_GW_new, whose projectors are applied in real space on slabs. Structures were converged on r²SCAN+rVV10's own forces, to 0.03 eV/Å unless a doubt says otherwise, by our optimiser, in which a learned potential only chooses the next point. Each energy is then a single point from a fresh start, with its total moment held at a whole number. Where a closed shell on a slab had orbitals that polarise easily, or a narrow gap, a start with opposed moments was tried too, and a triplet if that won, if the gap was narrow or, in r²SCAN+rVV10, if one atom had filled and empty levels close together. A molecule with a small gap was tried at other total moments. Other methods began from r²SCAN+rVV10's moments, and on a slab kept an open shell's total. The lowest state is given, and that search can miss a lower one. The values in HSE06-D3(BJ), rev-vdW-DF2 and RPBE are such single points on r²SCAN+rVV10's structures, and not those methods' own minima or saddles. RPBE has no dispersion term, so can put a state that dispersion binds, as it does a large adsorbed molecule, far too high. Short launches in RPBE start each run, seed its spins, and print the charges of r²SCAN+rVV10's orbitals, which they then hold still. Their energies and forces, of which VASP can warn, aren't used. HSE06's exact exchange is on VASP's coarser grid (PRECFOCK = Fast), which by an estimate puts about 1% of such cases off by 0.02 to 0.05 eV, or over 10% of a small value.", "search": "Paths were searched with the potential PET-MAD (PET-MAD-S 1.6, learned from r²SCAN without spin), with D3(BJ) added. From 2 choices of reacting atoms it relaxed 96 poses with the bonds half made, tried to climb from 3 of them to saddles, and drove the bonds from 10 other starts, and found 12 paths, repeats included. 4 of the lowest paths were then tried in DFT. The record gives the lowest, preferring those without side reactions. Each saddle has a negative curvature in DFT, and was followed down on both sides. A lower path, or another reaction altogether, may exist. Beside those counts, a second search from 22 new starts, with another learned potential, offered DFT two further paths. The lowest product was also sought by a second search, from new starts.", "zero_point_terms": "They are harmonic, from the vibrations of 20 atoms at and around the reacting bonds, with all the others held. DFT's are from central differences of 0.03 Å, which soften the turning of an X–H, so that a free H₂'s or HF's reads up to about 200i cm⁻¹. "}, "known_errors": ["This sort of step hasn't been checked against measurements. Where 17 saddles from the same search were set against experiments, mostly for small molecules on silicon and metals, r²SCAN+rVV10's energy from the gas was off by 0.38 eV on average (70% of their mean size), and too low in 16. These checks, and any counts of repeated searches, are from calculations in our DFT code, another code. The quickest 26 of 28 steps that were searched afresh in both codes had the same sort of outcome, though in one a search found only a part of the path. Their r²SCAN+rVV10 barriers and other energies differed by a mean 0.018 eV (under 2%), and by at most 0.05 eV but for two reaction energies (0.13 and 0.28 eV), whose searches probably found different products. The other 2 weren't compared.", "In a random 44 steps with a whole barrier, a harder search from another seed moved that by a mean 0.04 eV (3%), and lowered no highest saddle by over 0.05 eV, but in two it found only a barrier 0.3 or 0.5 eV (5 or 48%) higher. Of eight with a partial or stray path, it lowered one by 1.05 eV (75% of those barriers' mean). Of 11 with no barrier, it gave a saddle in one. ", "Energies are electronic ones, extrapolated to no smearing, with no zero-point, thermal or entropy terms and no spin–orbit coupling. They hold for this slab and coverage, and the slab's size wasn't varied for this case.", "A surface that earlier steps prepared may not be in its lowest form. "], "reacting_bonds": {"mechanism_searched": "A proton moves from OH to OH, which leaves as H₂O.", "site_and_mechanism": "directly", "bonds_to_form": ["O113–H144"], "bonds_to_break": ["O128–H144"], "bonds_free_to_break_or_stay": ["O113–Al99", "O113–Al109", "O113–Al134"]}, "outcome": "One saddle was found on the path. The step's largest rise is from the surface before the step to the products apart. The path's end is barely a minimum, and would hardly last.", "values": [{"quantity": "barrier", "definition": "The energy of the saddle less that of the surface before the step.", "eV": {"r²SCAN+rVV10": 1.54, "HSE06-D3(BJ)": 1.52, "rev-vdW-DF2": 1.4, "RPBE": 1.13}, "agreement": "The slab's 3 methods with dispersion span 0.14 eV, or 9% of r²SCAN+rVV10's value.", "zero_point_term_to_add_eV": {"r²SCAN+rVV10": -0.05}}, {"quantity": "reverse barrier", "definition": "The energy of the saddle less that of the path's end.", "eV": {"r²SCAN+rVV10": 0.03, "HSE06-D3(BJ)": 0.04, "rev-vdW-DF2": 0.04, "RPBE": 0.04}, "agreement": "The slab's 3 methods with dispersion span 0.01 eV.", "zero_point_term_to_add_eV": {"r²SCAN+rVV10": -0.01}}, {"quantity": "largest rise", "definition": "Each method's own largest rise from one state to a later one, between the reactants and the products, among the states that it calculated. In r²SCAN+rVV10 it's from the surface before the step to the products apart.", "eV": {"r²SCAN+rVV10": 2.92, "HSE06-D3(BJ)": 2.82, "rev-vdW-DF2": 2.58, "RPBE": 1.6}, "agreement": "The slab's 3 methods with dispersion span 0.34 eV, or 12% of r²SCAN+rVV10's value.", "zero_point_term_to_add_eV": {"r²SCAN+rVV10": -0.15}}, {"quantity": "reaction energy", "definition": "The energy of the products apart less that of the surface before the step. It's negative where the step releases energy. The surface after was relaxed from this path's end, and may not be in its lowest form.", "eV": {"r²SCAN+rVV10": 2.92, "HSE06-D3(BJ)": 2.82, "rev-vdW-DF2": 2.58, "RPBE": 1.6}, "agreement": "The slab's 3 methods with dispersion agree on the sign, and span 0.34 eV, or 12% of r²SCAN+rVV10's value. RPBE, without dispersion, has the same sign as r²SCAN+rVV10.", "zero_point_term_to_add_eV": {"r²SCAN+rVV10": -0.15}}, {"quantity": "reaction energy to the lowest product found", "definition": "The same equation's energy, to the lowest product of a separate search over sites and conformers, which a learned potential proposed and DFT relaxed. No path to that product was calculated. This case's series take this value. Its route or site: directly. In it Al100 is bonded to O86, O121, O81, O93 and O114; Al109 is bonded to O113, O123, O80, O88 and O93; O113 is bonded to Al109, Al134 and Al99; Al137 is bonded to O124, O116, O131 and Br143. The lowest product also has O131–Al137 formed, which its energy includes.", "eV": {"r²SCAN+rVV10": 2.84, "HSE06-D3(BJ)": 2.74, "rev-vdW-DF2": 2.49, "RPBE": 1.51}, "agreement": "The slab's 3 methods with dispersion agree on the sign, and span 0.35 eV, or 12% of r²SCAN+rVV10's value. RPBE, without dispersion, has the same sign as r²SCAN+rVV10."}, {"quantity": "reaction energy before anything leaves", "definition": "The energy of the path's end less that of the surface before the step.", "eV": {"r²SCAN+rVV10": 1.51, "HSE06-D3(BJ)": 1.48, "rev-vdW-DF2": 1.37, "RPBE": 1.09}, "agreement": "The slab's 3 methods with dispersion agree on the sign, and span 0.14 eV, or 9% of r²SCAN+rVV10's value. RPBE, without dispersion, has the same sign as r²SCAN+rVV10.", "zero_point_term_to_add_eV": {"r²SCAN+rVV10": -0.03}}, {"quantity": "desorption energy of what leaves", "definition": "The energy of the products apart less that of the path's end. It includes the surface's relaxation afterwards, and no barrier to it was searched for.", "eV": {"r²SCAN+rVV10": 1.41, "HSE06-D3(BJ)": 1.34, "rev-vdW-DF2": 1.22, "RPBE": 0.51}, "agreement": "The slab's 3 methods with dispersion agree on the sign, and span 0.19 eV, or 13% of r²SCAN+rVV10's value. RPBE, without dispersion, has the same sign as r²SCAN+rVV10.", "zero_point_term_to_add_eV": {"r²SCAN+rVV10": -0.12}}], "rate_constants": {"about": "log₁₀ of rates in s⁻¹ over one saddle at one site, by harmonic transition-state theory. Each takes its method's energies, and r²SCAN+rVV10's quantum vibrations of the atoms that the zero-point terms cover, with those under 50 cm⁻¹ raised to that. The spread is that of the methods with dispersion. It isn't the whole error, since tunnelling, other paths, anharmonic motion and the other atoms' entropy are left out. None is given where a barrier is too low for the theory, or from a molecule that the method binds by under 3kT. They haven't been checked against measurements, and aren't rates of growth or etching.", "tables": [{"of": "From the surface before the step over the saddle. The products lie above this saddle, so the whole step can be far slower.", "rates": [{"celsius": 25, "log10_per_second": {"r²SCAN+rVV10": -12.3, "HSE06-D3(BJ)": -11.9, "rev-vdW-DF2": -9.9, "RPBE": -5.2}, "spread_in_decades": 2.4}, {"celsius": 250, "log10_per_second": {"r²SCAN+rVV10": -1.1, "HSE06-D3(BJ)": -1.0, "rev-vdW-DF2": 0.2, "RPBE": 2.9}, "spread_in_decades": 1.3}, {"celsius": 600, "log10_per_second": {"r²SCAN+rVV10": 4.8, "HSE06-D3(BJ)": 4.9, "rev-vdW-DF2": 5.6, "RPBE": 7.2}, "spread_in_decades": 0.8}]}]}, "states": {"about": "All of these are r²SCAN+rVV10's, unless a key names another method. An atom's number is its place in the cell, and a bonded neighbour is any atom within about 1.3 times the sum of the covalent radii, which at a saddle can be a mere contact. Energies count from the surface before the step, with any arriving gas far away. An imaginary wavenumber is from DFT's curvature along a direction that the optimiser's model gave, so its size is roughly a lower limit. Stiff vibrations are the harmonic ones above 1300 cm⁻¹, of the atoms around the reacting bonds alone. A slab's gap and edges are those of the whole thin slab at its k-points, surface states and underside included, so they aren't the material's own. Where a molecule has no bound empty level, its LUMO is a state of its box. The dipole is the whole cell's, and is positive where its positive end is on top. Bader's charges are from VASP's smooth valence density, in basins that critic2 found, and in tests lay up to 0.23 e from those of our DFT code (about 6% of Si's, and 10% of H's). ", "in_order": [{"state": "the surface before the step", "is": "a minimum", "energy_eV": 0.0, "lengths_Å": {"O113–H144": 2.62, "O128–H144": 0.97, "O113–Al99": 2.12, "O113–Al109": 1.9, "O113–Al134": 1.88}, "stiff_vibrations_per_cm": [3613, 3649], "bonded_neighbours_Å": {"Al99": "O92 1.85, O85 1.86, O120 1.89, O80 1.89, O127 1.91, O113 2.12", "Al109": "O123 1.78, O88 1.87, O128 1.89, O93 1.89, O113 1.90, O80 1.93", "O113": "H142 0.97, Al134 1.88, Al109 1.90, Al99 2.12", "O128": "H144 0.97, Al109 1.89, Al137 1.89, Al100 2.08", "Al134": "O132 1.71, O121 1.73, O113 1.88, Br141 2.27", "H144": "O128 0.97"}, "bader_charges_e": {"Al99": 2.51, "Al109": 2.51, "O113": -1.53, "O128": -1.54, "Al134": 2.45, "H144": 0.67}, "gap_eV": {"r²SCAN+rVV10": 4.9, "HSE06-D3(BJ)": 5.52}, "band_edges_from_the_vacuum_eV": {"r²SCAN+rVV10": {"highest_filled": -7.23, "lowest_empty": -2.33}, "HSE06-D3(BJ)": {"highest_filled": -7.8, "lowest_empty": -2.28}}, "dipole_e_Å": -0.81}, {"state": "the path's start", "is": "a minimum", "energy_eV": 0.0, "lengths_Å": {"O113–H144": 2.62, "O128–H144": 0.97, "O113–Al99": 2.12, "O113–Al109": 1.9, "O113–Al134": 1.88}}, {"state": "the saddle", "is": "a saddle", "energy_eV": 1.54, "lengths_Å": {"O113–H144": 0.99, "O128–H144": 1.96, "O113–Al99": 2.99, "O113–Al109": 2.49, "O113–Al134": 1.98}, "angles_deg": {"O128–H144–O113": 122, "Al99–O113–H144": 135, "Al109–O113–H144": 71, "Al134–O113–H144": 107}, "stiff_vibrations_per_cm": [1511, 3300, 3631], "bonded_neighbours_Å": {"Al99": "O92 1.79, O85 1.83, O80 1.87, O127 1.87, O120 1.89", "Al109": "O128 1.76, O123 1.77, O88 1.81, O93 1.86, O80 1.97", "O113": "H142 0.98, H144 0.99, Al134 1.98", "O128": "Al109 1.76, Al137 1.79, Al100 1.88", "Al134": "O132 1.71, O121 1.72, O113 1.98, Br141 2.26", "H144": "O113 0.99"}, "bader_charges_e": {"Al99": 2.5, "Al109": 2.48, "O113": -1.44, "O128": -1.64, "Al134": 2.45, "H144": 0.71}, "gap_eV": {"r²SCAN+rVV10": 4.39, "HSE06-D3(BJ)": 4.99}, "dipole_e_Å": -0.99}, {"state": "the path's end", "is": "a minimum", "energy_eV": 1.51, "lengths_Å": {"O113–H144": 0.97, "O128–H144": 2.72, "O113–Al99": 2.87, "O113–Al109": 2.62, "O113–Al134": 1.96}, "stiff_vibrations_per_cm": [1539, 3091, 3646], "bonded_neighbours_Å": {"Al99": "O92 1.77, O85 1.83, O80 1.85, O127 1.88, O120 1.94", "Al109": "O128 1.74, O123 1.76, O88 1.83, O93 1.86, O80 2.00", "O113": "H144 0.97, H142 1.00, Al134 1.96", "O128": "Al109 1.74, Al137 1.78, Al100 1.85", "Al134": "O121 1.71, O132 1.72, O113 1.96, Br141 2.26", "H144": "O113 0.97"}, "bader_charges_e": {"Al99": 2.5, "Al109": 2.48, "O113": -1.42, "O128": -1.65, "Al134": 2.45, "H144": 0.69}, "gap_eV": {"r²SCAN+rVV10": 4.27, "HSE06-D3(BJ)": 4.9}, "dipole_e_Å": -1.02}, {"state": "the surface after the step", "is": "a minimum", "bonded_neighbours_Å": {"Al99": "O92 1.79, O85 1.84, O80 1.86, O120 1.88, O127 1.89", "Al109": "O128 1.74, O123 1.77, O88 1.80, O93 1.87, O80 1.97", "O128": "Al109 1.74, Al137 1.79, Al100 1.84", "Al134": "O132 1.72, O121 1.74, O118 1.90, Br141 2.24"}, "bader_charges_e": {"Al99": 2.5, "Al109": 2.48, "O128": -1.65, "Al134": 2.44}, "gap_eV": {"r²SCAN+rVV10": 4.08, "HSE06-D3(BJ)": 4.77}, "band_edges_from_the_vacuum_eV": {"r²SCAN+rVV10": {"highest_filled": -6.81, "lowest_empty": -2.73}, "HSE06-D3(BJ)": {"highest_filled": -7.35, "lowest_empty": -2.58}}, "dipole_e_Å": -1.01, "other_bonds_since_the_reactants": "O118–Al134 formed"}, {"state": "the leaving gas", "is": "a molecule of H₂O", "lengths_Å": {"O113–H144": 0.96}, "stiff_vibrations_per_cm": [1636, 3785, 3888], "bonded_neighbours_Å": {"O113": "H144 0.96, H142 0.96", "H144": "O113 0.96"}, "bader_charges_e": {"O113": -1.24, "H144": 0.63}, "homo_lumo_gap_eV": {"r²SCAN+rVV10": 7.19, "HSE06-D3(BJ)": 7.96}}]}, "structures": {"about": "Positions in Å of the reacting groups and the atoms that hold them, with the vacuum along +z. The minima and saddles are r²SCAN+rVV10's. The slab is periodic in its plane, so two bonded atoms may be printed a cell apart.", "the path's start": "O80 3.86 1.66 10.49; O85 1.14 0.97 10.45; O88 4.69 4.09 10.48; O92 3.10 -1.09 10.45; O93 2.22 3.59 10.50; Al99 2.68 0.46 11.35; Al100 1.75 5.21 11.38; Al109 3.62 3.14 11.70; O113 2.42 2.07 12.71; O120 1.55 -0.39 12.60; O121 0.68 4.22 12.56; O123 5.08 2.69 12.62; O127 4.07 0.02 12.58; O128 3.25 4.68 12.72; O132 -0.37 1.55 12.57; Al134 0.73 2.65 13.28; Al137 4.64 5.82 13.32; Br141 1.03 2.68 15.53; H142 2.84 1.63 13.46; H144 2.68 4.55 13.50", "the saddle": "O80 3.86 1.66 10.52; O85 1.15 0.98 10.46; O88 4.73 4.09 10.39; O92 3.10 -1.13 10.41; O93 2.22 3.56 10.52; Al99 2.70 0.39 11.25; Al100 1.80 5.18 11.53; Al109 3.68 3.28 11.63; O113 2.28 2.35 13.47; O120 1.58 -0.32 12.60; O121 0.60 4.25 12.61; O123 5.05 2.70 12.59; O127 4.03 0.06 12.53; O128 3.22 4.65 12.63; O132 -0.36 1.58 12.57; Al134 0.35 2.81 13.52; Al137 4.50 5.72 13.28; Br141 -0.04 2.87 15.74; H142 2.62 1.54 13.89; H144 2.77 3.14 13.81", "the path's end": "O80 3.86 1.67 10.51; O85 1.16 0.98 10.46; O88 4.72 4.08 10.40; O92 3.10 -1.14 10.40; O93 2.21 3.55 10.53; Al99 2.72 0.40 11.21; Al100 1.80 5.19 11.54; Al109 3.67 3.29 11.66; O113 2.19 2.10 13.46; O120 1.58 -0.30 12.61; O121 0.59 4.26 12.61; O123 5.04 2.70 12.60; O127 4.03 0.06 12.50; O128 3.21 4.67 12.62; O132 -0.36 1.59 12.58; Al134 0.37 2.83 13.52; Al137 4.48 5.72 13.29; Br141 -0.01 2.91 15.75; H142 2.15 1.10 13.50; H144 2.82 2.44 14.12"}, "run_times": ["search for the lowest product with the learned potential PET-MAD and D3(BJ), 3 runs (142 to 144 atoms): 360 to 620 s each on 16 vCPUs (AMD EPYC).", "r²SCAN+rVV10 relaxation in VASP, with the learned potential PET-MAD choosing the steps, 3 runs (140 to 142 atoms): 539 to 1,737 s each on 16 vCPUs (AMD EPYC).", "r²SCAN+rVV10 single point in VASP, after a rough start in RPBE, 19 runs (140 to 144 atoms): 252 to 1,253 s each on 32 vCPUs (AMD EPYC, Intel Xeon).", "r²SCAN+rVV10 relaxation of a molecule in VASP, with the learned potential PET-MAD choosing the steps, 2 runs (2 to 3 atoms): 61 to 124 s each on 8 vCPUs (AMD EPYC).", "r²SCAN+rVV10 single point of a molecule in VASP, after a rough start in RPBE, 2 runs (2 to 3 atoms): 78 to 95 s each on 8 vCPUs (AMD EPYC).", "r²SCAN+rVV10 relaxation in VASP, with the learned potential PET-MAD choosing the steps, 12 runs (141 to 144 atoms): 345 to 2,754 s each on 32 vCPUs (AMD EPYC, Intel Xeon).", "relaxations with the learned potential PET-MAD and D3(BJ), 3 runs (141 to 144 atoms): 366 to 634 s each on 8 vCPUs (AMD EPYC, Intel Xeon).", "search for the step's paths with the learned potential PET-MAD and D3(BJ) (144 atoms): 3,015 s on 16 vCPUs (AMD EPYC).", "starts for a second search with the learned potential PET-MAD and D3(BJ) (144 atoms): 682 s on 8 vCPUs (AMD EPYC).", "searches for saddles and their ends with a learned potential, and not DFT (144 atoms): 19 s on one shared H100.", "single points on a second search's paths with the learned potential PET-MAD and D3(BJ) (144 atoms): 91 s on 4 vCPUs (AMD EPYC).", "r²SCAN+rVV10 search for saddles and their ends in VASP, with the learned potential PET-MAD choosing the steps (144 atoms): 6,156 s on 32 vCPUs (AMD EPYC).", "first guesses at the step's saddles with the learned potential PET-MAD and D3(BJ) (144 atoms): 438 s on 16 vCPUs (AMD EPYC).", "relaxations with a learned potential, and not DFT (141 atoms): 11 s on one shared H100.", "checks of the proposed structures with the learned potential PET-MAD and D3(BJ) (144 atoms): 53 s on 8 vCPUs (AMD EPYC).", "rev-vdW-DF2 single point in VASP, after a rough start in RPBE, 5 runs (141 to 144 atoms): 321 to 1,169 s each on 16 vCPUs (AMD EPYC, Intel Xeon).", "RPBE single point in VASP, after a rough start in RPBE, 5 runs (141 to 144 atoms): 233 to 377 s each on 16 vCPUs (AMD EPYC, Intel Xeon).", "HSE06-D3(BJ) single point in VASP, after a rough start in RPBE, 5 runs (141 to 144 atoms): 337 to 647 s each on 32 vCPUs (AMD EPYC, Intel Xeon).", "rev-vdW-DF2 single point of a molecule in VASP, after a rough start in RPBE (3 atoms): 31 s on 8 vCPUs (AMD EPYC).", "RPBE single point of a molecule in VASP, after a rough start in RPBE (3 atoms): 17 s on 8 vCPUs (Intel Xeon).", "HSE06-D3(BJ) single point of a molecule in VASP, after a rough start in RPBE (3 atoms): 21 s on 8 vCPUs (AMD EPYC).", "r²SCAN+rVV10 force constants by finite differences in VASP, 4 runs (141 to 144 atoms): 8,208 to 15,756 s each on 32 vCPUs (AMD EPYC).", "r²SCAN+rVV10 force constants by finite differences in VASP (3 atoms): 432 s on 8 vCPUs (Intel Xeon)."]}